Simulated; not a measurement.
{"formula": "LaIrSi", "space_group": "P2_13", "property": "dilute substitutional solute", "of": {"solute": "As"}, "method": {"name": "r²SCAN supercell, relaxed in a fixed cell and corrected for its strain", "program": "dft", "known_error": "In pure non-magnetic metals, plain r²SCAN missed 22 measured heats of solution by 0.13 eV on average and up to 0.5, 32 changes of volume by 0.6 Å³ and up to 3.8, with transition metals' the worst, and 18 bindings with a vacancy by 0.07 eV and up to 0.2, and all three heats at saturation were 0.3 to 0.7 eV too high; no compound was checked."}, "notes": ["One atom of As took the place of one of Si or Ir or La in a supercell of 48 atoms that repeats every 11.1 Å, and the atoms were relaxed in the fixed cell. Each of three unlike sites was calculated.", "The values leave out spin–orbit coupling."], "caution": "The crystal's structure or ground state is in some doubt; see the notes after the results.", "structure": {"cell": {"a": 6.413}, "sites": [["La", "4a", 0.1114, 0.1114, 0.1114], ["Ir", "4a", 0.8245, 0.8245, 0.8245], ["Si", "4a", 0.4068, 0.4068, 0.4068]], "relaxed_in": "r²SCAN", "starting_structure": "a measured one from the Crystallography Open Database"}, "values": {"replaces": "Si", "heat_of_solution_from_its_element_eV": -1.93, "chemical_potential_of_the_replaced_atom_for_that_heat_from_its_element_eV": -1.7, "heat_of_solution_at_saturation_eV": 1.15, "change_of_volume_Å3_per_solute_atom": 0.3}, "ground_state": {"method": "r²SCAN", "program": "dft", "energy_above_hull_meV_per_atom": 0, "magnetic_order": "none"}, "notes_on_the_results": {"notes": ["Its heat of solution on Si is −1.93 eV, counted from black As (space group Cmce, not its usual form), so dissolving it gives off heat. That is for the growth of the host that favours the solute most, with a chemical potential, counted from the element at 0 K, of −1.70 eV for Si, in equilibrium with solid LaIr from Alexandria. The heat would be −0.71 eV on Ir and 2.49 eV on La, in the growth that favours each. So those differences needn't be site preferences. The As prefers the site of Si to that of Ir by 1.90 eV where the host is grown poorest in Si, the site of Si to that of Ir by 0.66 eV where it is poorest in Ir, and the site of Si to that of Ir by 1.52 eV where it is poorest in La. At saturation the heat on Si is 1.15 eV, with chemical potentials, counted from the elements at 0 K, of −2.70 eV for As and −1.32 eV for Si, in equilibrium with solid LaAs from the Materials Project and solid LaIr₂Si (structure by analogy). That heat depends on how stable solid LaIr₂Si really is, for which only a predicted structure was used. The higher the heat at saturation, the less dissolves.", "With the As on Si, relaxing moves the nearest atoms: 3 Ir by 0.06 Å outwards. The As ends 0.08 Å off the site, and as nearest neighbours has 3 Ir at 2.41 Å. By the cell's stress and the host's bulk modulus, each atom of As would swell the crystal by 0.3 Å³, or 1% of a mean atom's volume. This state has no moments, and no run started with one on the solute.", "On Ir the As would change the volume by +3.4 Å³, and has 3 Si at 2.48 Å. On La it would change the volume by −7.7 Å³, ends 0.62 Å off the site, and has 4 Ir at 2.57 to 2.83 Å.", "No site between the atoms was calculated. Each cell was relaxed again after the As had been pushed 0.3 Å off its place, so that no symmetry could hold it. That gained no more than 0.02 eV. A lower form may still have been missed. Zero-point motion and the entropy of vibrations are left out.", "The remaining notes are on the crystal's structure and ground state.", "Learned potentials relaxed some other structures of this formula and put them higher, and DFT didn't calculate them, so one may still be lower."]}, "run_times": {"this_property": ["Choice of a supercell: 2 s on 16 vCPUs (AMD EPYC).", "r²SCAN single point, 9 runs: from 13 s (12 atoms, 864 k-points) to 2.7 min (48 atoms, 6×6×6 k-mesh) on 16 vCPUs, summing to 10 min.", "r²SCAN relaxation in a fixed cell, 9 runs (48 atoms, 3×3×3 k-mesh): from 29 s (5 steps) to 2.0 min (8 steps) on 16 vCPUs (AMD EPYC), summing to 9.1 min.", "Together these used 5.2 vCPU-hours.", "Its runs, timed or not, include those on the perfect crystal, but not any shared ones behind its elements' energies and its competing phases."]}}